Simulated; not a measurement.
{"property": "how strain changes a hop's barrier", "host": "zinc-blende GaP", "formula": "GaP", "defect": "an interstitial S", "symbol": "S_i", "method": "Plane-wave PAW DFT, in a supercell of 256 sites with one k-point away from Γ, Gaussian smearing of 0.01 eV and no symmetry, at 0 K and without vibrations, dispersion or spin–orbit coupling. The starts are the lowest form and the highest saddle of the lowest path for long-range travel that a search with elastic bands had found in r²SCAN, without strain and with an older build. r²SCAN relaxed the atoms to 0.005 eV/Å without strain, and to 0.01 at each strain of the series. The saddle, to twice those forces, came from a minimum-mode search that tested its curvature and order once but not its ends, and was mostly followed by relaxations across that mode and our own Newton steps along it. HSE06 and PBEsol each moved the atoms again, without strain. Each method has its own lattice and elastic constants, and its cutoff's middle is 450 eV in r²SCAN, 390 eV in HSE06 and 390 eV in PBEsol. Each relaxed cell was searched for lower electronic states. A strained one starts from the unstrained structure and magnetic order, so another form may come lower under strain. Dipoles come from the stress less the perfect supercell's, averaged over the defect's own symmetry.", "known_error": "This kind missed its check against measurements. The main methods missed five measured migration volumes, all small, by 93% of their mean size on average. Only one was in a host with a gap, germanium, where r²SCAN has the right sign but over twice the size. No saddle's anisotropy was checked. A migration volume can depend on the supercell's size, mostly in oxides and Ge. In r²SCAN a larger supercell changed 13 of 77 migration volumes by over 10% and 0.5 Å³, with a median of 19% among those. Ten of them were among the 32 in oxides, and two among the five in Ge.", "definitions": "Strain and stress are positive in tension. The conventional cell's a lies along x and its b in the plane of x and y, and tensors are listed as xx, yy, zz, yz, xz and xy. The elastic dipole is minus the formation energy's slope in the strain, with the atoms' chemical potentials fixed. The relaxation volume is that energy's slope in the pressure, where 1 Å³ is 6.24 meV/GPa. It's the crystal's change of volume at a fixed number of sites. An atom's listed neighbours are only its nearest, and may leave out bonds that are over about a tenth longer. The barrier is the saddle's energy over the lowest form's, which needn't lie beside it, and leaves out the defect's formation. The migration dipole is the saddle's less the mean over the lowest form's orientations, and a positive migration volume means that pressure raises the barrier. Under biaxial strain the crystal is a film on the named plane with a free face, and under uniaxial stress a bar along the named direction with free sides, both by linear elasticity. Slopes are for the printed orientation under each equivalent plane or direction. The series takes at each sign the one that lowers the energy most, as if the defect could turn, and does so for the form and the saddle separately, so it gives the easiest copy of this hop, which needn't be enough for long-range travel. The barrier's slopes hold only while a strain splits the lowest form's orientations by less than kT.", "notes": ["This charge needn't be the stable one at a given Fermi level."], "host_crystal": {"space_group": "F-43m", "a_b_c_Å": {"r²SCAN": [5.452, 5.452, 5.452], "HSE06": [5.465, 5.465, 5.465], "PBEsol": [5.438, 5.438, 5.438]}, "volume_per_atom_Å3": {"r²SCAN": 20.26, "HSE06": 20.4, "PBEsol": 20.1}, "bulk_modulus_GPa": {"r²SCAN": 88, "HSE06": 88, "PBEsol": 85}, "elastic_constants_in_r²SCAN_GPa": {"C11": 142, "C12": 61, "C44": 73}, "band_gap_eV": {"r²SCAN": 1.85, "HSE06": 2.27, "PBEsol": 1.46}, "gap_under_pressure_meV_per_GPa": {"r²SCAN": -19.1, "HSE06": -20.1, "PBEsol": -21.1}}, "lowest_form": {"charge": 0, "net_spin_μB": 0, "structure_in_r²SCAN": {"point_group_within_0.04_Å": "m", "in_words": "One S lies between the sites, with 1 P at 2.07 Å and 1 Ga at 2.18 Å. One P has 1 S at 2.07 Å and 3 Ga at 2.32 to 2.37 Å, and lies 0.75 Å from a site of P, which in the perfect crystal has 4 neighbours at a mean 2.36 Å. The host's other largest moves are Ga by 0.64 Å and P by 0.31 Å.", "nearest_atoms_Å": ["P 0.73 -0.72 0.12", "S -0.73 0.72 -0.12", "Ga -1.44 1.44 -2.04", "Ga 1.74 -1.74 -1.71", "Ga -1.03 -1.84 1.25", "Ga 1.84 1.03 1.25", "P -2.66 2.66 -0.37"]}, "Bader_charges_and_volumes_in_r²SCAN": "S -0.93 e and 22.7 Å³; P -0.33 e and 21.6 Å³; the perfect host's Ga +0.92 e and 14.7 Å³; the perfect host's P -0.92 e and 25.8 Å³", "elastic_dipole_eV": {"r²SCAN": [11.2, 11.2, 13.8, -6.1, 6.1, -6.4], "HSE06": [10.8, 10.8, 13.3, -5.9, 5.9, -6.1], "PBEsol": [9.9, 9.9, 12.4, -5.4, 5.4, -5.5]}, "relaxation_volume_Å3": {"r²SCAN": 22.0, "HSE06": 21.3, "PBEsol": 20.3}}, "saddle": {"charge": 0, "net_spin_μB": 0, "structure_in_r²SCAN": {"point_group_within_0.04_Å": "mm2", "in_words": "One S lies between the sites, with 1 Ga at 2.13 Å and 2 P at 2.33 Å. One Ga has 1 S at 2.13 Å and 2 P at 2.25 Å, and lies 0.67 Å from a site of Ga, which in the perfect crystal has 4 neighbours at a mean 2.36 Å. The host's other largest moves are P by 0.45 Å and P by 0.45 Å.", "nearest_atoms_Å": ["Ga -1.06 0.00 0.00", "S 1.06 0.00 0.00", "P -1.97 1.46 1.46", "P -1.97 -1.46 -1.46", "P 1.19 1.64 -1.64", "P 1.19 -1.64 1.64"]}, "Bader_charges_and_volumes_in_r²SCAN": "S -0.64 e and 21.1 Å³; Ga +1.01 e and 15.2 Å³", "elastic_dipole_eV": {"r²SCAN": [16.6, 11.8, 11.8, -5.9, 0.0, 0.0], "HSE06": [16.2, 11.5, 11.5, -5.7, 0.0, 0.0], "PBEsol": [15.0, 10.7, 10.7, -5.2, 0.0, 0.0]}, "relaxation_volume_Å3": {"r²SCAN": 24.5, "HSE06": 23.9, "PBEsol": 22.9}}, "hop": {"largest_moves_between_its_ends": "Ga by (0.0, 0.7, -0.7) Å and S by (0.0, -0.7, 0.7) Å", "barrier_eV": {"r²SCAN": 0.85, "HSE06": 0.93, "PBEsol": 0.78}, "migration_dipole_eV": {"r²SCAN": [4.5, -0.2, -0.2, -5.9, 0.0, 0.0], "HSE06": [4.5, -0.1, -0.1, -5.7, 0.0, 0.0], "PBEsol": [4.2, 0.0, 0.0, -5.2, 0.0, 0.0]}, "migration_volume_Å3": {"r²SCAN": 2.5, "HSE06": 2.6, "PBEsol": 2.6}, "slopes_of_the_barrier": {"meV_per_%_of_biaxial_strain": {"(0 0 1), (0 1 0)": {"r²SCAN": -45, "HSE06": -45, "PBEsol": -42}, "(1 0 0)": {"r²SCAN": 43, "HSE06": 41, "PBEsol": 39}}, "meV_per_%_of_strain_under_uniaxial_stress": {"[1 1 0], [1 -1 0], [1 0 -1], [1 0 1]": {"r²SCAN": -22, "HSE06": -22, "PBEsol": -21}, "[0 1 1]": {"r²SCAN": 82, "HSE06": 78, "PBEsol": 72}, "[0 1 -1]": {"r²SCAN": -39, "HSE06": -38, "PBEsol": -35}}}, "classical_rates_with_an_assumed_prefactor_of_1e13_per_s": {"at_400_°C": {"log10_of_hops_per_s": {"r²SCAN": 6.6, "HSE06": 6.0, "PBEsol": 7.2}, "factor_at_1_GPa_of_pressure": {"r²SCAN": 0.77, "HSE06": 0.76, "PBEsol": 0.76}, "range_of_the_methods_in_decades": 1.1}}}, "agreement_of_the_methods": "Each of the defect's volumes and slopes has 3 methods. Of the 8 that aren't close to zero, they agree on every sign, and their range is a median 7% of the largest size.", "series_in_r²SCAN": {"hydrostatic_pressure": {"volume_change_%": [-1.5, 0.0, 1.5], "pressure_GPa": [1.36, 0.0, -1.27], "lowest_form": {"change_in_formation_energy_meV": [183, 0, -178], "mean_distance_from_S_to_its_1_nearest_P_Å": [2.063, 2.066, 2.069]}, "saddle": {"change_in_formation_energy_meV": [204, 0, -198], "mean_distance_from_S_to_its_1_nearest_Ga_Å": [2.126, 2.13, 2.135]}, "barrier_eV": [0.871, 0.85, 0.83]}, "biaxial_strain_on_(0 0 1)_unless_another_is_named": {"strain_%": [-2.0, -1.0, 0.0, 1.0, 2.0], "stress_GPa": [-3.24, -1.57, 0.0, 1.46, 2.83], "volume_change_per_unit_strain": 1.15, "lowest_form": {"plane": ["(0 0 1)", "(0 0 1)", null, "(0 1 0)", "(0 1 0)"], "change_in_formation_energy_meV": [215, 107, 0, -155, -312], "mean_distance_from_S_to_its_1_nearest_P_Å": [2.064, 2.065, 2.066, 2.069, 2.072]}, "saddle": {"plane": ["(1 0 0)", "(1 0 0)", null, "(0 0 1)", "(0 0 1)"], "change_in_formation_energy_meV": [193, 96, 0, -185, -372], "mean_distance_from_S_to_its_1_nearest_Ga_Å": [2.131, 2.131, 2.13, 2.136, 2.142]}, "barrier_eV": [0.829, 0.84, 0.85, 0.821, 0.789]}, "uniaxial_stress_along_[1 1 0]_unless_another_is_named": {"strain_%": [-1.0, 0.0, 1.0], "stress_GPa": [-1.52, 0.0, 1.45], "volume_change_per_unit_strain": 0.56, "lowest_form": {"direction": ["[1 1 0]", null, "[0 1 -1]"], "change_in_formation_energy_meV": [-14, 0, -139], "mean_distance_from_S_to_its_1_nearest_P_Å": [2.065, 2.066, 2.065]}, "saddle": {"direction": ["[0 1 1]", null, "[0 1 -1]"], "change_in_formation_energy_meV": [-14, 0, -107], "mean_distance_from_S_to_its_1_nearest_Ga_Å": [2.13, 2.13, 2.13]}, "barrier_eV": [0.85, 0.85, 0.883]}}, "run_times": ["r²SCAN relaxation and search for lower states of the perfect supercell, in the DFT code (256 atoms): 176 s on 32 vCPUs (AMD EPYC).", "r²SCAN relaxation and search for lower states, in the DFT code (257 atoms): 371 s on 32 vCPUs (AMD EPYC 9755).", "r²SCAN relaxations and searches for lower states under strain of the perfect supercell, in the DFT code, 7 runs (256 atoms): 302 to 649 s each on 32 vCPUs (AMD EPYC).", "r²SCAN relaxations and searches for lower states under strain, in the DFT code (257 atoms): 2,103 s on 32 vCPUs (Intel Xeon 6975P-C).", "r²SCAN saddle search and search for lower states, in the DFT code (257 atoms): 1,226 s on 32 vCPUs (Intel Xeon 6975P-C).", "r²SCAN saddle searches and searches for lower states under strain, in the DFT code (257 atoms): 1,844 s on 32 vCPUs (Intel Xeon 6975P-C).", "HSE06 relaxation and search for lower states of the perfect supercell, in the DFT code (256 atoms): 56 s on one H200.", "HSE06 relaxation and search for lower states, in the DFT code (257 atoms): 61 s on one H100.", "HSE06 saddle search and search for lower states, in the DFT code (257 atoms): 62 s on one H100.", "PBEsol relaxation and search for lower states of the perfect supercell, in the DFT code (256 atoms): 196 s on 16 vCPUs (AMD EPYC).", "PBEsol relaxation and search for lower states, in the DFT code (257 atoms): 411 s on 16 vCPUs (AMD EPYC 9755).", "PBEsol saddle search and search for lower states, in the DFT code (257 atoms): 444 s on 16 vCPUs (AMD EPYC 9755)."]}